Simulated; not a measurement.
{"formula": "BaFe2Nb2(PO4)6", "space_group": "P2_1/c", "property": "refractive index and optical absorption", "method": {"name": "r²SCAN+U by independent particles, moved to HSE06's gap, without excitons, local fields, phonons or spin–orbit coupling", "program": "dft", "known_error": "We have no test on magnets, and in our tests on 54 other crystals with direct gaps over 1.2 eV, it missed the refractive index measured below the gap by 3% on average."}, "notes": ["In a magnet one shift for all transitions is crude, and those within an ion's own shell, which colour many such crystals, are missing.", "The onsets share the error of HSE06's gap. In our tests on 44 magnetic insulators of 3d metals, HSE06 missed the measured gap, mostly an edge of absorption, by 0.7 eV on average, and was usually too wide.", "Coordinates of k are in the reciprocal axes of the conventional cell.", "The remaining notes are on the crystal's structure and ground state.", "In our tests on oxides, the gap in r²SCAN with a U missed measured ones by 0.5 eV on average, and was about as often too wide as too narrow.", "r²SCAN+U can choose the wrong magnetic order, or give one to a crystal that really has none."], "values": {"refractive_index_at_long_wavelengths": 1.78, "electronic_permittivity": 3.16, "refractive_index_at_589_nm": 1.82, "refractive_index_at_589_nm_by_polarisation": {"along b": 1.81, "at 46° from c": 1.82, "at 40° from a": 1.83}, "birefringence_at_long_wavelengths": 0.017, "birefringence_at_589_nm": 0.018, "abbe_number": 24, "onset_of_direct_absorption_at_1_per_μm_eV": 4.09, "onset_above_band_gap_eV": 0.06, "onset_of_direct_absorption_at_10_per_μm_eV": 4.56, "direct_absorption_at_589_nm_per_μm": 0, "efficiency_of_an_ideal_solar_cell_0.5_μm_thick_by_direct_absorption_percent": 0.0}, "structure": {"cell": {"a": 12.521, "b": 8.512, "c": 9.21, "beta": 95.4}, "sites": [["Ba", "2a", 0, 0, 0], ["Fe", "4e", 0.1483, 0.0009, 0.6908], ["Nb", "4e", 0.3521, 0.5009, 0.7861], ["P", "4e", 0.1063, 0.1465, 0.3551], ["P", "4e", 0.2426, 0.7172, 0.4952], ["P", "4e", 0.3895, 0.1387, 0.634], ["O", "4e", 0.0058, 0.0647, 0.286], ["O", "4e", 0.1072, 0.18, 0.8159], ["O", "4e", 0.1169, 0.1358, 0.5204], ["O", "4e", 0.1608, 0.6935, 0.0752], ["O", "4e", 0.1833, 0.6033, 0.3908], ["O", "4e", 0.2016, 0.0651, 0.2855], ["O", "4e", 0.3031, 0.0471, 0.698], ["O", "4e", 0.317, 0.6239, 0.611], ["O", "4e", 0.3173, 0.6756, 0.9159], ["O", "4e", 0.3846, 0.128, 0.4671], ["O", "4e", 0.3857, 0.1848, 0.1733], ["O", "4e", 0.5, 0.0756, 0.6976]], "relaxed_in": "r²SCAN+U (U = 2.5 eV on Fe)", "starting_structure": "a calculated one from the Materials Project"}, "ground_state": {"method": "r²SCAN+U", "program": "dft", "energy_above_hull_meV_per_atom": 0, "magnetic_order": "antiferromagnetic"}, "notes_on_the_results": {"notes": ["Every transition is moved up by 1.16 eV, which makes the least direct gap 4.05 eV, as in HSE06. That is also its band gap, to within 0.02 eV.", "The transition across r²SCAN+U's least direct gap, at a point near k = (0.3, 0, −0.2), is weak: its Kane energy 2|p|²/m is 0.01 eV, as a mean over polarisations. That is summed over the 2 transitions within about 0.03 eV of the lowest. The first transition at that point whose mean Kane energy is 1 eV or more lies 1.34 eV higher.", "The polarisations' onsets lie close together: their spread, from where one reaches 1 per μm to where all do, is 0.06 eV.", "Up to 11 eV, the mean ε₂, smoothed by 0.1 eV, has peaks of 4.3 at 5.5 eV and 2.1 at 10.6 eV."]}, "run_times": {"this_property": ["HSE06 single point with band energies (70 atoms, 4 k-points, bands at 5 k-points, spin-polarised): 1.7 min on 32 vCPUs (AMD EPYC).", "r²SCAN+U single point with independent-particle optics (70 atoms, 48 k-points, 500 bands, k·p interpolation between the k-points, spin-polarised): 8.2 min on 16 vCPUs (AMD EPYC).", "r²SCAN+U single point with independent-particle optics (70 atoms, 48 k-points, 1 k-point for the optics, 159 empty bands, spin-polarised): 7.7 min on 16 vCPUs (AMD EPYC).", "Together these used 5.1 vCPU-hours."]}}